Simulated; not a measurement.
{"material": "Cd₀.₄₃₇₅Mg₀.₅₆₂₅S₀.₄₃₇₅Se₀.₅₆₂₅/In₀.₆₈₇₅Ga₀.₃₁₂₅As on Cd₀.₁₂₅Mg₀.₈₇₅Se(110)", "family": "junctions between semiconductors of different families", "design": {"substrate": "Cd0.125Mg0.875Se", "face": "110", "first": "Cd0.4375Mg0.5625S0.4375Se0.5625", "second": "In0.6875Ga0.3125As"}, "junction": "Cd₀.₄₃₇₅Mg₀.₅₆₂₅S₀.₄₃₇₅Se₀.₅₆₂₅/In₀.₆₈₇₅Ga₀.₃₁₂₅As on Cd₀.₁₂₅Mg₀.₈₇₅Se(110)", "substrate": "Cd0.125Mg0.875Se", "face": "110", "method": "VASP. Each layer is strained to the substrate's lattice and relaxed in r²SCAN+rVV10. Its band edges are HSE06's, plus the shift that spin–orbit coupling gives the valence edge in r²SCAN. A superlattice of the two, relaxed in r²SCAN, lines them up. An alloy's conduction edge is the centre of its lowest unfolded valley. Its valence edge comes from the centre of its cell's three top levels, split again by the standard three-band formula, with its parents' calculated splitting under this strain and the cell's own strength of spin–orbit coupling.", "check_against_measurements": {"summary": "Against 14 measured junctions between families, the barrier for holes missed by 0.38 eV on average and by up to 0.75. Ten have germanium or its tin alloy as one side, six of them from one laboratory, and all ten steps came out too large in size. Only two join a III–V to a II–VI, and both came out about 0.2 eV too small. The other two, with silicon and copper chloride, came out 0.6 eV too small, and silicon-rich layers were left out of these rules after that was seen. Ten were measured on (001), where the offset depends on the interface's make-up, and all were calculated on (110). Barriers for electrons missed by 0.34 on average, their changes were no better than predicting none, and the gaps weren't scored.", "properties": {"barrier for holes": {"bar": "missed, with values 0.38 eV off on average against a bar of 0.34, though its error in a change is 0.17 where predicting no change has 0.49", "least_change_taken_as_resolved": "0.65 eV"}}, "failed": {"barrier for electrons": "an error in a change of 0.34 eV, against a bar of 0.17 and 0.33 for predicting no change"}}, "limits": "The atoms are at rest and the interfaces abrupt. Each layer is taken as coherent and uniform, whether or not it could be grown so. This method's gaps are mostly too small, by up to about 0.3 eV in cubic III–V compounds, 0.5 in cubic II–VI ones and 0.9 in ZnO, so it can close a narrow gap that is really open. Real interfaces between families mix and dope each other, which is left out. Against the centre of the top levels in cells of 256 atoms, in r²SCAN without spin–orbit coupling, an alloy's valence edge was mostly within 0.04 eV, but up to 0.12 too low in alloys of very unlike anions, whose highest, partly localised level lay up to 0.18 above it. The small cell also mixes the valleys, so the conduction edge can lie 0.3 eV above the cell's lowest level, and is then uncertain by about 0.1.", "definition": "A barrier is the step in energy that a carrier meets in passing from the first layer into the second, as the mean of the superlattice's two interfaces. For electrons it is the second layer's conduction edge less the first's, and for holes the first layer's valence edge less the second's.", "barriers_eV": {"HSE06": {"electrons": -0.671, "holes": -1.485}, "HSE06 with spin–orbit coupling": {"electrons": -0.671, "holes": -1.528}}, "alignment_as_calculated": "of type I, with both carriers in the second layer", "first_layer": {"material": "Cd0.4375Mg0.5625S0.4375Se0.5625", "cell": "one special quasirandom structure of 32 atoms", "unstrained_a_by_Vegards_law_A": 5.894, "mean_strain_in_plane_percent": 1.07, "strain_along_growth_axis_percent": -1.17, "mean_tensile_stress_in_plane_GPa": 0.9, "mean_bond_lengths_A": {"Cd–S": 2.559, "Cd–Se": 2.647, "Mg–S": 2.47, "Mg–Se": 2.572}, "band_gap_eV": {"HSE06": 2.706, "HSE06 with spin–orbit coupling": 2.645}, "HSE06_valleys_above_conduction_edge_eV": {"Γ": [0.0], "X": [1.5, 1.5, 1.48], "L": [1.61, 1.61, 1.75, 1.75], "Δ": [1.65, 1.64, 1.62]}, "splitting_of_top_two_valence_bands_from_its_parents_under_this_strain_eV": 0.073, "small_cells_own_highest_level_above_the_valence_edge_eV": 0.065, "structure_before_relaxing": {"cell_A": [[8.424, 0.0, 0.0], [0.0, 11.914, 0.0], [0.0, 0.0, 8.282]], "symbols": ["Mg", "S", "Mg", "S", "Mg", "S", "Mg", "Se", "Cd", "S", "Cd", "S", "Mg", "Se", "Mg", "S", "Cd", "Se", "Cd", "Se", "Mg", "Se", "Mg", "Se", "Cd", "Se", "Cd", "S", "Mg", "Se", "Cd", "Se"], "positions_A": [[0.0, 0.0, 1.035], [0.0, 1.489, 3.106], [2.106, 2.978, 3.106], [2.106, 4.468, 1.035], [0.0, 0.0, 5.176], [0.0, 1.489, 7.247], [2.106, 2.978, 7.247], [2.106, 4.468, 5.176], [0.0, 5.957, 1.035], [0.0, 7.446, 3.106], [2.106, 8.936, 3.106], [2.106, 10.425, 1.035], [0.0, 5.957, 5.176], [0.0, 7.446, 7.247], [2.106, 8.936, 7.247], [2.106, 10.425, 5.176], [4.212, 0.0, 1.035], [4.212, 1.489, 3.106], [6.318, 2.978, 3.106], [6.318, 4.468, 1.035], [4.212, 0.0, 5.176], [4.212, 1.489, 7.247], [6.318, 2.978, 7.247], [6.318, 4.468, 5.176], [4.212, 5.957, 1.035], [4.212, 7.446, 3.106], [6.318, 8.936, 3.106], [6.318, 10.425, 1.035], [4.212, 5.957, 5.176], [4.212, 7.446, 7.247], [6.318, 8.936, 7.247], [6.318, 10.425, 5.176]]}, "structure_after_relaxing": {"cell_A": [[8.424, 0.0, 0.0], [0.0, 11.914, 0.0], [0.0, 0.0, 8.238]], "symbols": ["Mg", "S", "Mg", "S", "Mg", "S", "Mg", "Se", "Cd", "S", "Cd", "S", "Mg", "Se", "Mg", "S", "Cd", "Se", "Cd", "Se", "Mg", "Se", "Mg", "Se", "Cd", "Se", "Cd", "S", "Mg", "Se", "Cd", "Se"], "positions_A": [[0.022, 0.019, 1.018], [0.099, 1.415, 3.07], [2.037, 2.951, 3.042], [2.064, 4.343, 1.03], [0.101, 0.084, 5.152], [0.018, 1.461, 7.221], [2.012, 2.931, 7.261], [2.063, 4.435, 5.148], [0.069, 5.948, 1.056], [0.018, 7.442, 3.121], [2.036, 9.013, 3.108], [2.018, 10.461, 0.992], [0.01, 5.988, 5.09], [0.091, 7.496, 7.158], [2.1, 9.084, 7.204], [2.075, 10.514, 5.2], [4.207, -0.106, 1.018], [4.135, 1.473, 3.126], [6.396, 2.851, 3.136], [6.344, 4.404, 0.999], [4.129, -0.05, 5.163], [4.186, 1.529, 7.172], [6.398, 2.864, 7.203], [6.345, 4.496, 5.215], [4.127, 5.856, 1.005], [4.186, 7.454, 3.115], [6.38, 8.944, 3.046], [6.413, 10.514, 1.035], [4.184, 5.907, 5.162], [4.137, 7.51, 7.171], [6.338, 8.981, 7.236], [6.357, 10.584, 5.128]]}}, "second_layer": {"material": "In0.6875Ga0.3125As", "cell": "one special quasirandom structure of 32 atoms", "unstrained_a_by_Vegards_law_A": 5.95, "mean_strain_in_plane_percent": 0.12, "strain_along_growth_axis_percent": -0.05, "mean_tensile_stress_in_plane_GPa": 0.1, "mean_bond_lengths_A": {"Ga–As": 2.485, "In–As": 2.623}, "band_gap_eV": {"HSE06": 0.549, "HSE06 with spin–orbit coupling": 0.445}, "HSE06_valleys_above_conduction_edge_eV": {"Γ": [0.0], "L": [1.0, 0.99, 1.03, 1.01], "X": [1.55, 1.55, 1.48], "Δ": [1.6, 1.6, 1.52]}, "splitting_of_top_two_valence_bands_from_its_parents_under_this_strain_eV": 0.009, "small_cells_own_highest_level_above_the_valence_edge_eV": 0.012, "structure_before_relaxing": {"cell_A": [[8.424, 0.0, 0.0], [0.0, 11.914, 0.0], [0.0, 0.0, 8.409]], "symbols": ["In", "As", "In", "As", "Ga", "As", "In", "As", "In", "As", "In", "As", "In", "As", "Ga", "As", "In", "As", "In", "As", "In", "As", "In", "As", "In", "As", "Ga", "As", "Ga", "As", "Ga", "As"], "positions_A": [[0.0, 0.0, 1.051], [0.0, 1.489, 3.153], [2.106, 2.978, 3.153], [2.106, 4.468, 1.051], [0.0, 0.0, 5.255], [0.0, 1.489, 7.358], [2.106, 2.978, 7.358], [2.106, 4.468, 5.255], [0.0, 5.957, 1.051], [0.0, 7.446, 3.153], [2.106, 8.936, 3.153], [2.106, 10.425, 1.051], [0.0, 5.957, 5.255], [0.0, 7.446, 7.358], [2.106, 8.936, 7.358], [2.106, 10.425, 5.255], [4.212, 0.0, 1.051], [4.212, 1.489, 3.153], [6.318, 2.978, 3.153], [6.318, 4.468, 1.051], [4.212, 0.0, 5.255], [4.212, 1.489, 7.358], [6.318, 2.978, 7.358], [6.318, 4.468, 5.255], [4.212, 5.957, 1.051], [4.212, 7.446, 3.153], [6.318, 8.936, 3.153], [6.318, 10.425, 1.051], [4.212, 5.957, 5.255], [4.212, 7.446, 7.358], [6.318, 8.936, 7.358], [6.318, 10.425, 5.255]]}, "structure_after_relaxing": {"cell_A": [[8.424, 0.0, 0.0], [0.0, 11.914, 0.0], [0.0, 0.0, 8.411]], "symbols": ["In", "As", "In", "As", "Ga", "As", "In", "As", "In", "As", "In", "As", "In", "As", "Ga", "As", "In", "As", "In", "As", "In", "As", "In", "As", "In", "As", "Ga", "As", "Ga", "As", "Ga", "As"], "positions_A": [[-0.021, -0.082, 1.036], [0.001, 1.37, 3.266], [2.102, 2.978, 3.195], [2.096, 4.495, 1.054], [-0.02, -0.08, 5.278], [-0.012, 1.401, 7.251], [2.1, 2.988, 7.319], [2.21, 4.617, 5.255], [-0.017, 6.03, 1.029], [-0.096, 7.533, 3.152], [2.11, 8.935, 3.187], [2.115, 10.309, 0.951], [-0.013, 6.034, 5.275], [0.002, 7.614, 7.356], [2.103, 8.943, 7.319], [2.01, 10.423, 5.35], [4.231, -0.087, 1.034], [4.209, 1.434, 3.154], [6.322, 2.968, 3.198], [6.329, 4.464, 1.047], [4.228, -0.083, 5.274], [4.217, 1.465, 7.36], [6.321, 2.978, 7.321], [6.221, 4.586, 5.269], [4.23, 6.037, 1.032], [4.31, 7.479, 3.256], [6.321, 8.929, 3.19], [6.306, 10.229, 1.054], [4.236, 6.052, 5.272], [4.213, 7.56, 7.253], [6.322, 8.936, 7.326], [6.409, 10.342, 5.258]]}}, "superlattice_before_relaxing": {"cell_A": [[8.424, 0.0, 0.0], [0.0, 11.914, 0.0], [0.0, 0.0, 33.296]], "symbols": ["Mg", "S", "Mg", "S", "Mg", "S", "Mg", "Se", "Cd", "S", "Cd", "S", "Mg", "Se", "Mg", "S", "Cd", "Se", "Cd", "Se", "Mg", "Se", "Mg", "Se", "Cd", "Se", "Cd", "S", "Mg", "Se", "Cd", "Se", "Mg", "S", "Mg", "S", "Mg", "S", "Mg", "Se", "Cd", "S", "Cd", "S", "Mg", "Se", "Mg", "S", "Cd", "Se", "Cd", "Se", "Mg", "Se", "Mg", "Se", "Cd", "Se", "Cd", "S", "Mg", "Se", "Cd", "Se", "In", "As", "In", "As", "Ga", "As", "In", "As", "In", "As", "In", "As", "In", "As", "Ga", "As", "In", "As", "In", "As", "In", "As", "In", "As", "In", "As", "Ga", "As", "Ga", "As", "Ga", "As", "In", "As", "In", "As", "Ga", "As", "In", "As", "In", "As", "In", "As", "In", "As", "Ga", "As", "In", "As", "In", "As", "In", "As", "In", "As", "In", "As", "Ga", "As", "Ga", "As", "Ga", "As"], "positions_A": [[0.022, 0.019, 1.018], [0.099, 1.415, 3.07], [2.037, 2.951, 3.042], [2.064, 4.343, 1.03], [0.101, 0.084, 5.152], [0.018, 1.461, 7.221], [2.012, 2.931, 7.261], [2.063, 4.435, 5.148], [0.069, 5.948, 1.056], [0.018, 7.442, 3.121], [2.036, 9.013, 3.108], [2.018, 10.461, 0.992], [0.01, 5.988, 5.09], [0.091, 7.496, 7.158], [2.1, 9.084, 7.204], [2.075, 10.514, 5.2], [4.207, 11.808, 1.018], [4.135, 1.473, 3.126], [6.396, 2.851, 3.136], [6.344, 4.404, 0.999], [4.129, 11.864, 5.163], [4.186, 1.529, 7.172], [6.398, 2.864, 7.203], [6.345, 4.496, 5.215], [4.127, 5.856, 1.005], [4.186, 7.454, 3.115], [6.38, 8.944, 3.046], [6.413, 10.514, 1.035], [4.184, 5.907, 5.162], [4.137, 7.51, 7.171], [6.338, 8.981, 7.236], [6.357, 10.584, 5.128], [0.022, 0.019, 9.256], [0.099, 1.415, 11.308], [2.037, 2.951, 11.279], [2.064, 4.343, 9.268], [0.101, 0.084, 13.389], [0.018, 1.461, 15.459], [2.012, 2.931, 15.499], [2.063, 4.435, 13.386], [0.069, 5.948, 9.294], [0.018, 7.442, 11.359], [2.036, 9.013, 11.346], [2.018, 10.461, 9.23], [0.01, 5.988, 13.328], [0.091, 7.496, 15.396], [2.1, 9.084, 15.442], [2.075, 10.514, 13.437], [4.207, 11.808, 9.255], [4.135, 1.473, 11.364], [6.396, 2.851, 11.374], [6.344, 4.404, 9.237], [4.129, 11.864, 13.4], [4.186, 1.529, 15.41], [6.398, 2.864, 15.441], [6.345, 4.496, 13.452], [4.127, 5.856, 9.243], [4.186, 7.454, 11.353], [6.38, 8.944, 11.283], [6.413, 10.514, 9.273], [4.184, 5.907, 13.4], [4.137, 7.51, 15.409], [6.338, 8.981, 15.474], [6.357, 10.584, 13.365], [8.403, 11.832, 17.511], [0.001, 1.37, 19.741], [2.102, 2.978, 19.671], [2.096, 4.495, 17.529], [8.404, 11.834, 21.753], [8.413, 1.401, 23.726], [2.1, 2.988, 23.794], [2.21, 4.617, 21.73], [8.407, 6.03, 17.504], [8.328, 7.533, 19.627], [2.11, 8.935, 19.662], [2.115, 10.309, 17.426], [8.411, 6.034, 21.75], [0.002, 7.614, 23.832], [2.103, 8.943, 23.795], [2.01, 10.423, 21.825], [4.231, 11.827, 17.509], [4.209, 1.434, 19.629], [6.322, 2.968, 19.673], [6.329, 4.464, 17.522], [4.228, 11.831, 21.749], [4.217, 1.465, 23.835], [6.321, 2.978, 23.797], [6.221, 4.586, 21.744], [4.23, 6.037, 17.507], [4.31, 7.479, 19.731], [6.321, 8.929, 19.666], [6.306, 10.229, 17.53], [4.236, 6.052, 21.747], [4.213, 7.56, 23.728], [6.322, 8.936, 23.802], [6.409, 10.342, 21.733], [8.403, 11.832, 25.922], [0.001, 1.37, 28.152], [2.102, 2.978, 28.081], [2.096, 4.495, 25.94], [8.404, 11.834, 30.163], [8.413, 1.401, 32.137], [2.1, 2.988, 32.205], [2.21, 4.617, 30.141], [8.407, 6.03, 25.915], [8.328, 7.533, 28.038], [2.11, 8.935, 28.073], [2.115, 10.309, 25.837], [8.411, 6.034, 30.161], [0.002, 7.614, 32.242], [2.103, 8.943, 32.205], [2.01, 10.423, 30.235], [4.231, 11.827, 25.92], [4.209, 1.434, 28.04], [6.322, 2.968, 28.084], [6.329, 4.464, 25.933], [4.228, 11.831, 30.16], [4.217, 1.465, 32.246], [6.321, 2.978, 32.207], [6.221, 4.586, 30.155], [4.23, 6.037, 25.917], [4.31, 7.479, 28.142], [6.321, 8.929, 28.076], [6.306, 10.229, 25.94], [4.236, 6.052, 30.158], [4.213, 7.56, 32.139], [6.322, 8.936, 32.212], [6.409, 10.342, 30.144]]}, "superlattice_after_relaxing": {"cell_A": [[8.424, 0.0, 0.0], [0.0, 11.914, 0.0], [0.0, 0.0, 33.296]], "symbols": ["Mg", "S", "Mg", "S", "Mg", "S", "Mg", "Se", "Cd", "S", "Cd", "S", "Mg", "Se", "Mg", "S", "Cd", "Se", "Cd", "Se", "Mg", "Se", "Mg", "Se", "Cd", "Se", "Cd", "S", "Mg", "Se", "Cd", "Se", "Mg", "S", "Mg", "S", "Mg", "S", "Mg", "Se", "Cd", "S", "Cd", "S", "Mg", "Se", "Mg", "S", "Cd", "Se", "Cd", "Se", "Mg", "Se", "Mg", "Se", "Cd", "Se", "Cd", "S", "Mg", "Se", "Cd", "Se", "In", "As", "In", "As", "Ga", "As", "In", "As", "In", "As", "In", "As", "In", "As", "Ga", "As", "In", "As", "In", "As", "In", "As", "In", "As", "In", "As", "Ga", "As", "Ga", "As", "Ga", "As", "In", "As", "In", "As", "Ga", "As", "In", "As", "In", "As", "In", "As", "In", "As", "Ga", "As", "In", "As", "In", "As", "In", "As", "In", "As", "In", "As", "Ga", "As", "Ga", "As", "Ga", "As"], "positions_A": [[0.008, -0.174, 1.015], [0.092, 1.274, 3.036], [2.022, 2.831, 2.988], [2.076, 4.369, 1.061], [0.096, -0.016, 5.142], [0.026, 1.36, 7.198], [2.019, 2.833, 7.208], [2.066, 4.316, 5.097], [0.079, 6.008, 1.019], [0.021, 7.37, 3.187], [2.052, 8.9, 3.113], [2.042, 10.282, 0.926], [0.017, 5.868, 5.096], [0.086, 7.39, 7.144], [2.093, 8.968, 7.164], [2.075, 10.428, 5.184], [4.206, 11.716, 0.947], [4.121, 1.345, 3.1], [6.383, 2.724, 3.099], [6.338, 4.443, 1.075], [4.128, 11.766, 5.146], [4.191, 1.43, 7.146], [6.407, 2.747, 7.157], [6.353, 4.375, 5.181], [4.124, 5.959, 0.865], [4.191, 7.356, 3.133], [6.373, 8.832, 2.983], [6.38, 10.301, 0.856], [4.191, 5.781, 5.145], [4.133, 7.398, 7.144], [6.333, 8.884, 7.177], [6.356, 10.493, 5.06], [0.015, -0.09, 9.222], [0.092, 1.285, 11.284], [2.02, 2.818, 11.215], [2.069, 4.227, 9.222], [0.087, -0.032, 13.376], [0.011, 1.403, 15.423], [2.025, 2.864, 15.41], [2.065, 4.326, 13.29], [0.07, 5.832, 9.272], [0.022, 7.34, 11.33], [2.041, 8.91, 11.28], [2.014, 10.361, 9.174], [0.011, 5.866, 13.273], [0.051, 7.393, 15.325], [2.102, 8.924, 15.312], [2.072, 10.414, 13.37], [4.204, 11.712, 9.23], [4.124, 1.355, 11.357], [6.39, 2.725, 11.318], [6.345, 4.286, 9.191], [4.133, 11.739, 13.386], [4.206, 1.447, 15.385], [6.402, 2.817, 15.401], [6.352, 4.384, 13.382], [4.133, 5.754, 9.229], [4.191, 7.347, 11.351], [6.383, 8.849, 11.261], [6.41, 10.407, 9.232], [4.193, 5.772, 13.378], [4.16, 7.376, 15.394], [6.322, 8.94, 15.533], [6.356, 10.475, 13.358], [8.437, 11.934, 17.667], [0.003, 1.536, 19.824], [2.099, 3.134, 19.706], [2.094, 4.456, 17.458], [8.41, 11.94, 21.794], [8.417, 1.515, 23.761], [2.103, 3.103, 23.826], [2.213, 4.753, 21.776], [8.406, 5.962, 17.584], [8.329, 7.633, 19.592], [2.104, 9.063, 19.654], [2.103, 10.421, 17.421], [8.415, 6.168, 21.753], [0.004, 7.729, 23.855], [2.101, 9.063, 23.836], [2.01, 10.517, 21.848], [4.196, 11.919, 17.634], [4.207, 1.595, 19.684], [6.324, 3.127, 19.685], [6.328, 4.42, 17.422], [4.227, 11.935, 21.764], [4.218, 1.574, 23.852], [6.322, 3.091, 23.815], [6.222, 4.721, 21.774], [4.228, 5.945, 17.668], [4.308, 7.589, 19.746], [6.327, 9.049, 19.737], [6.313, 10.407, 17.687], [4.236, 6.19, 21.785], [4.215, 7.685, 23.77], [6.328, 9.054, 23.863], [6.412, 10.445, 21.802], [8.408, 11.956, 25.961], [0.0, 1.495, 28.186], [2.103, 3.1, 28.134], [2.097, 4.601, 25.981], [8.408, 11.973, 30.202], [8.422, 1.416, 32.242], [2.078, 3.006, 32.181], [2.212, 4.737, 30.208], [8.411, 6.138, 25.934], [8.329, 7.633, 28.067], [2.109, 9.04, 28.114], [2.115, 10.427, 25.882], [8.41, 6.151, 30.207], [0.009, 7.678, 32.321], [2.078, 9.019, 32.195], [2.009, 10.548, 30.271], [4.231, 11.947, 25.946], [4.21, 1.554, 28.066], [6.32, 3.095, 28.123], [6.331, 4.572, 25.958], [4.23, 11.963, 30.193], [4.209, 1.529, 32.319], [6.342, 2.98, 32.172], [6.217, 4.701, 30.212], [4.23, 6.139, 25.936], [4.312, 7.583, 28.154], [6.324, 9.035, 28.099], [6.31, 10.354, 25.985], [4.235, 6.191, 30.188], [4.204, 7.67, 32.171], [6.347, 9.001, 32.153], [6.413, 10.464, 30.147]]}, "run_times": ["r²SCAN+rVV10 relaxation of a strained layer in VASP, 2 runs (32 atoms): 1,254 to 2,428 s each on 16 vCPUs (AMD EPYC).", "r²SCAN and HSE06 levels of a strained layer in VASP, 2 runs (32 atoms): 1,537 to 1,677 s each on 16 vCPUs (AMD EPYC).", "r²SCAN levels of a strained layer, without and with spin–orbit coupling, in VASP, 2 runs (32 atoms): 472 to 952 s each on 16 vCPUs (AMD EPYC).", "r²SCAN relaxation of the superlattice in VASP (128 atoms): 4,390 s on 60 vCPUs (AMD EPYC)."]}